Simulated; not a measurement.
{"material": "amorphous Ge₄₆Se₅₄", "nominal_atomic_percent": {"Ge": 46.0, "Se": 54.0}, "how_its_cells_were_made": "A learned potential (a NEP) cooled 6 melts of about 100 atoms (starting temperature 1200 K) at 0.7 K/ps, under 0.3 GPa, and another, PET-MAD, annealed them. VASP, in r²SCAN+rVV10 without spin, then relaxed each glass's atoms and volume at 0 K. The melts were cooled under a load, which was chosen to bring six trial glasses near their measured densities. So fast a quench leaves more disorder than a real glass has, and the composition may really crystallise or unmix.", "cell": "Number 4 of 6. One cell's values scatter about the glass's.", "atoms_in_the_cell": {"Ge": 46, "Se": 54}, "structure": {"method": "A learned potential's quench, last relaxed in r²SCAN+rVV10 by our DFT code.", "cubic_cell_side_angstrom": 13.922, "positions_angstrom": {"Ge": [[4.56, 4.45, 12.06], [2.38, 7.17, 6.0], [9.22, 6.06, 6.58], [5.67, 7.68, 10.8], [1.27, 12.18, 9.02], [5.34, 10.96, 0.62], [7.79, 1.23, 12.6], [12.91, 1.55, 3.7], [6.1, 1.34, 2.03], [8.11, 0.86, 8.71], [2.68, 7.25, 2.2], [12.07, 10.28, 12.04], [0.72, 4.32, 4.84], [10.53, 8.43, 8.97], [5.95, 6.0, 7.69], [1.89, 5.37, 10.0], [3.26, 9.68, 3.1], [6.13, 11.31, 4.53], [1.75, 5.94, 13.69], [11.87, 0.07, 1.78], [4.77, 13.19, 1.65], [13.47, 9.42, 1.79], [11.43, 1.15, 12.29], [1.58, 2.7, 12.2], [7.02, 11.97, 6.77], [8.88, 7.95, 12.28], [9.39, 4.74, 3.25], [6.84, 9.4, 1.97], [8.49, 13.14, 0.04], [9.05, 4.66, 13.74], [8.04, 0.45, 3.45], [10.45, 8.04, 1.54], [1.73, 11.95, 0.15], [8.26, 3.8, 6.52], [4.39, 10.64, 11.25], [9.46, 11.76, 7.01], [12.24, 6.52, 0.44], [1.38, 0.04, 10.85], [4.65, 13.61, 8.89], [11.82, 0.43, 8.18], [0.28, 1.44, 6.85], [12.79, 11.69, 5.66], [8.59, 7.86, 3.23], [13.8, 9.02, 7.74], [2.81, 1.55, 3.96], [3.59, 10.34, 7.18]], "Se": [[6.78, 7.2, 13.01], [6.9, 0.44, 6.69], [0.15, 12.33, 12.36], [0.23, 7.4, 2.8], [12.83, 1.72, 0.14], [0.35, 6.61, 7.07], [4.78, 2.89, 3.27], [0.29, 13.74, 4.93], [12.69, 1.43, 10.31], [3.91, 7.18, 7.93], [10.59, 6.32, 4.63], [4.35, 12.81, 4.05], [9.36, 2.84, 8.4], [9.11, 2.73, 4.55], [13.55, 8.79, 13.4], [10.49, 12.91, 12.56], [7.9, 11.51, 2.95], [2.99, 3.84, 0.1], [0.16, 4.71, 11.74], [6.51, 11.24, 12.49], [3.75, 13.08, 11.21], [9.54, 1.02, 1.57], [10.93, 4.27, 1.54], [7.4, 5.73, 2.61], [2.7, 12.78, 7.16], [5.91, 3.94, 6.49], [6.55, 1.15, 10.47], [5.99, 11.42, 8.84], [12.65, 8.49, 10.06], [11.41, 9.93, 2.74], [0.71, 11.44, 2.22], [2.31, 2.81, 6.18], [9.69, 12.98, 9.18], [10.7, 6.14, 8.41], [3.37, 6.8, 11.74], [1.97, 9.45, 5.28], [3.19, 5.84, 4.2], [1.97, 9.75, 9.11], [3.2, 10.09, 13.6], [9.7, 9.61, 13.74], [2.73, 0.09, 0.71], [3.24, 3.18, 10.28], [0.85, 2.83, 2.73], [5.47, 9.0, 4.13], [6.58, 5.53, 9.91], [6.32, 2.62, 13.88], [12.47, 2.9, 5.7], [10.48, 9.59, 6.88], [8.66, 9.16, 10.2], [7.43, 7.57, 6.63], [12.87, 12.01, 8.21], [9.62, 2.75, 11.96], [10.61, 12.93, 5.34], [10.56, 6.24, 12.28]]}}, "density": {"method": "The volume that VASP's r²SCAN+rVV10 gave after the learned potential's quench.", "known_error": "It was about 4% under the measured density in 32 chalcogenide glasses and films.", "g_per_cm3": 4.68}, "thermal_conductivity": {"method": "Calculated by the harmonic theory of Allen and Feldman, in r²SCAN+rVV10 without spin, by our plane-wave PAW DFT code. That relaxed the cell's atoms again at its volume, to 0.003 eV/Å, and found its force constants by perturbation theory, at 300 eV and Γ. They were interpolated to 4×4×4 wavevectors, with the long-ranged forces of the Born charges. A mode's diffusivity sums its couplings to the others by the heat flux, and we gave that sum's delta function a Gaussian's standard deviation of 0.41 meV, which is four spacings of the lower half of the modes. The modes have Bose–Einstein statistics, and the structure is frozen at every temperature. Anharmonicity, the long free paths of sound waves, any electrons' heat and a film's interfaces are left out.", "known_error": "It usually reads low, and it failed its check on changes. For about 35 chalcogenide glasses and films at room temperature, it gave a median of about 0.75 of the measured value, and 0.6 to 1.15 for eight in ten. Most bulk selenides read about 0.7, as did Ge₂Sb₂Te₅, the best-measured film, while one laboratory's films and two Te-rich glasses mostly read high. It followed the changes among bulk Ge–Ga–Se glasses, but among like tellurides it did worse than assuming none. Other temperatures are unchecked, and many such glasses soften or crystallise below 600 K.", "at_300_k_w_per_m_k": 0.193, "along_x_y_and_z_at_300_k_w_per_m_k": [0.204, 0.17, 0.204], "by_temperature_w_per_m_k": {"100 K": 0.171, "150 K": 0.183, "200 K": 0.189, "250 K": 0.191, "300 K": 0.193, "400 K": 0.194, "500 K": 0.195, "600 K": 0.195}}, "dielectric_response": {"method": "Perturbation theory in r²SCAN+rVV10 by our DFT code, on one shifted k-point, with the ions' part from the harmonic modes at Γ. One soft mode can dominate that part in a cell.", "known_error": "These weren't checked against measurements, and defect levels in a quenched cell's gap can inflate them. In 99 chalcogenide cells the electronic constant was a median 6% above that of a method in VASP, and the static one 9%. In this cell, the program warned that the k-points may be too few for this response.", "electronic_dielectric_constant": 10.4, "static_dielectric_constant": 20.2, "mean_born_charges_e": {"Ge": 2.21, "Se": -1.88}}, "run_times": ["r²SCAN+rVV10 relaxation, perturbation theory with a field and Allen–Feldman sums in our DFT code (100 atoms): 1,052 s on 16 vCPUs (AMD EPYC)."]}